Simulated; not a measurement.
{"formula": "Li2MgBr4", "space_group": "Cmmm", "property": "lattice thermal conductivity", "of": {"temperature_K": 300}, "method": {"name": "the phonons' Boltzmann equation with three-phonon, four-phonon and isotope scattering, and wave-like tunnelling between branches, on forces from r²SCAN", "program": "The DFT code, phono3py 4.13 and FourPhonon 1.3, with our own scripts for the force constants", "known_error": "In our tests near 300 K, some in PBEsol, crystals that were too anharmonic for this method or had imaginary modes came out at 0.3 to 4 times the measured value."}, "notes": ["The crystal is taken as perfectly ordered, and any mixing of its elements on one kind of site, as in a solid solution, would usually lower the conductivity, and greatly if their masses differ widely.", "An element's sites are numbered in the order in which the structure lists them.", "Wavevectors q are in the reciprocal axes of the conventional cell.", "The remaining notes are on the crystal's structure and ground state.", "The gap of a halide in r²SCAN is typically 25 to 35% too narrow, by our tests."], "caution": "Some of these results are doubtful; see the notes after them.", "values": {"conductivity_W_per_m_K": null}, "structure": {"cell": {"a": 7.791, "b": 11.025, "c": 3.864}, "sites": [["Li", "4e", 0.25, 0.25, 0], ["Mg", "2c", 0.5, 0, 0.5], ["Br", "4g", 0.2615, 0, 0], ["Br", "4j", 0, 0.2579, 0.5]], "relaxed_in": "r²SCAN", "starting_structure": "a calculated one from the Materials Project"}, "ground_state": {"method": "r²SCAN", "program": "dft", "energy_above_hull_meV_per_atom": 2, "magnetic_order": "none"}, "notes_on_the_results": {"notes": ["The conductivity isn't settled, since at 300 K the calculated widths of its phonons are on average 17.9% of their frequencies, counting none as over 100%, and we trust this perturbation theory only up to 8%. Without four-phonon scattering, whose calculated rates are unsure once they are so high, the mean width would be 10.4%. The fitted force constants give no imaginary phonon.", "The solution itself came to 0.94 W/(m K), as a mean over directions. That and the figures below may be far off, and count as no values. In our tests, crystals that were too anharmonic mostly came out at 0.4 to 0.9 times their measured conductivities, but CuI at 4 times. The force constants were fitted to the forces in 148 randomly displaced supercells, with Born charges found by perturbation theory with r²SCAN.", "By direction, the solution came to 0.65 W/(m K) along a, 0.68 along b and 1.49 along c.", "The heat capacity is 1.66 MJ/(m³ K). In displacements as large as classical thermal motion's, the cubic forces are 25% of the harmonic ones. The strongest bonds set that figure, which says little of a loosely held atom. Over all the modes, most of which carry little heat, the phonons' widths are on average 17.9% of their frequencies, and would be 10.4% without four-phonon scattering. Four-phonon collisions make 16% of the scattering of those that carry the heat.", "Half of the heat is carried by phonons below 47 cm⁻¹, and nine tenths below 111, in a spectrum that reaches 338. Half is carried by free paths of over 5.0 nm, in modes that hold 2.2% of the heat capacity. Half is carried by phonons that are faster than 1.9 km/s, and half by those that live longer than 2.7 ps. These medians follow whichever modes still carry the heat, so more scattering can raise them. Those figures are of the mean over directions. In the worst one, half of the heat is carried by modes that hold 0.50% of the heat capacity, and the carriers' velocities have a median component that way of 1.4 km/s, and their lifetimes a median of 4.4 ps. In the best, those are 2.3%, 1.6 km/s and 2.3 ps.", "By frequency, in steps of 25 cm⁻¹ from zero, the shares of the heat are 22, 31, 22, 12, 5, 1, 0, 0, 1 and 1%, with 4% above 250. By branch, counted from the lowest at each wavevector, the first 6 carry 15, 30, 28, 7, 4 and 1%, and the other 15 together 15%.", "These are the 8 modes with the largest shares of the heat on this mesh of 1,530 wavevectors, each with its number of equivalent wavevectors, its frequency, speed and lifetime, and their joint share: branch 3 at q = (0, 0, 1/17), ×2, 20 cm⁻¹, 3.9 km/s, 29 ps, 3.4%; branch 3 at q = (1/9, 0, 0), ×2, 15 cm⁻¹, 3.1 km/s, 30 ps, 2.0%; branch 2 at q = (1/9, 0, 1/17), ×4, 15 cm⁻¹, 2.2 km/s, 29 ps, 1.8%; branch 2 at q = (1/9, 1/5, 1/17), ×8, 20 cm⁻¹, 2.2 km/s, 14 ps, 1.8%; branch 2 at q = (1/9, 0, 0), ×2, 10 cm⁻¹, 2.1 km/s, 41 ps, 1.3%; branch 1 at q = (0, 1/5, 0), ×2, 13 cm⁻¹, 2.0 km/s, 28 ps, 1.1%; branch 3 at q = (1/9, 1/5, 2/17), ×8, 44 cm⁻¹, 3.3 km/s, 4.7 ps, 1.1%; branch 2 at q = (0, 0, 1/17), ×2, 11 cm⁻¹, 2.1 km/s, 30 ps, 1.1%. The modes nearest Γ also stand for the longer waves that the mesh misses, so their shares, and those of the lowest frequencies, depend on the mesh. The four-phonon rates are sampled at random, so the lifetime and share of a mode that is scattered mostly that way can be far off.", "It would be 17% higher without four-phonon scattering, the same with one isotope of each element, and 1% lower by relaxation times, which treat every collision as resisting the flow. Tunnelling between modes gives 23% of it, or 0.22 W/(m K), which is left out of the shares of the heat above. Our own correction for the longest sound waves, which phono3py's mesh samples poorly, gives 6% of the conductivity. In grains of 100 nm, whose walls scatter every phonon, it is 0.85 W/(m K), or 90% as much. That includes 0.22 W/(m K) of tunnelling, which was calculated again with the walls' scattering added to the modes' widths. Of the heat in those grains, tunnelling aside, half is carried below 52 cm⁻¹ and nine tenths below 116, and the lowest three branches carry 70%. With tunnelling, the conductivity within such a grain is 0.57 W/(m K) along a, 0.63 along b and 1.36 along c. Tunnelling isn't calculated again for the mean values without four-phonon scattering and with one isotope of each element, but is held at 0.22 W/(m K).", "By the fitted force constants, the lowest optical mode at Γ is 67 cm⁻¹, with 100% of its kinetic energy on Br (63% on Br1 and 37% on Br2); and the lowest mode of the waves that double the cell, at q = (1/2, 1/2, 0), is 33 cm⁻¹, with 89% of its kinetic energy on Br (50% on Br1 and 38% on Br2). Under 40 cm⁻¹ the fit can be off by tens of cm⁻¹, and can hide a weak instability. A mode can be low because its atoms are heavy, so these shares needn't show which atom is held most loosely.", "At 300 K its phonons are strongly damped. Heat then also shifts their frequencies, which is left out, and can change the value by a third or more.", "A separate calculation of its harmonic spectrum, by frozen waves, found no imaginary mode at its own wavevectors.", "The remaining notes are on the crystal's structure and ground state.", "Learned potentials relaxed some other structures of this formula and put them higher, and DFT didn't calculate them, so one may still be lower."]}, "run_times": {"this_property": ["Drawing of randomly displaced supercells: 1 s on 4 vCPUs (AMD EPYC).", "r²SCAN single point, 152 runs: from 4 s (21 atoms, 2×2×2 k-mesh) to 30 s (35 atoms, 9 k-points) on 4 vCPUs (AMD EPYC), summing to 22 min.", "r²SCAN DFPT permittivity and Born charges with their ground state (7 atoms, 54 k-points, further k-points of its own for the field's response): 16 s on 4 vCPUs (AMD EPYC).", "phono3py and FourPhonon, phonon Boltzmann transport with three-phonon scattering and randomly sampled four-phonon processes, after a fit of force constants to given forces (7 atoms, 1,530 three-phonon q-points): 2.9 min on 16 vCPUs (Intel Xeon).", "Together these used 2.3 vCPU-hours."]}}